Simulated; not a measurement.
{"formula": "CsLiHgF4", "space_group": "P2_1/m", "property": "electric field gradients and quadrupole couplings", "method": {"name": "r²SCAN", "program": "dft", "known_error": "These runs use's own PAW data, which differ from the ground state's."}, "notes": ["The gradients are for atoms at rest. Vzz is the tensor's principal value of largest size. A coupling is the size of eQVzz/h, for the isotope's tabulated quadrupole moment Q (Stone, IAEA, INDC(NDS)-0833, 2021). A site's number counts its element's sites in the structure's order.", "Spin–orbit coupling is left out, which can move the gradients at and beside Hg. In our tests it moved some heavy elements' by next to nothing, and Bi's in Bi₂Se₃ by over half.", "We haven't compared a gradient at Hg with measurement, so the known error doesn't cover it.", "The remaining notes are on the crystal's structure and ground state.", "The gap of a halide in r²SCAN is typically 25 to 35% too narrow, by our tests.", "With spin–orbit coupling a gap in r²SCAN is usually too narrow, so it needn't be nearer the real one than the gap without."], "caution": "Some of these results are doubtful; see the notes after them.", "structure": {"cell": {"a": 5.479, "b": 5.752, "c": 7.562, "beta": 98.24}, "sites": [["Cs", "2e", 0.2293, 0.25, 0.0844], ["Li", "2e", 0.345, 0.25, 0.6757], ["Hg", "2e", 0.8134, 0.25, 0.5412], ["F", "2e", 0.4107, 0.25, 0.4489], ["F", "2e", 0.6466, 0.25, 0.8136], ["F", "4f", 0.1224, 0.0099, 0.6913]], "relaxed_in": "r²SCAN", "starting_structure": "a calculated one from the Alexandria database"}, "values": {"sites": {"Cs": {"Vzz_1e21_V_per_m2": 7.14, "asymmetry": 0.87, "isotope": "133Cs", "quadrupole_coupling_size_MHz": 0.592, "highest_NQR_line_MHz": 0.117}, "Li": {"Vzz_1e21_V_per_m2": -0.07, "asymmetry": 0.16, "isotope": "7Li", "quadrupole_coupling_size_MHz": 0.068, "highest_NQR_line_MHz": 0.034}, "Hg": {"Vzz_1e21_V_per_m2": 13.7, "asymmetry": 0.84, "Vzz_axis": "along b", "isotope": "201Hg", "quadrupole_coupling_size_MHz": 128, "highest_NQR_line_MHz": 71.4}, "F1": {"Vzz_1e21_V_per_m2": 8.3, "asymmetry": 0.04}, "F2": {"Vzz_1e21_V_per_m2": 5.66, "asymmetry": 0.27}, "F3": {"Vzz_1e21_V_per_m2": -5.04, "asymmetry": 0.36}}}, "ground_state": {"method": "r²SCAN", "program": "dft", "energy_above_hull_meV_per_atom": 60, "magnetic_order": "none"}, "notes_on_the_results": {"notes": ["Where the asymmetry is near 1, Vzz's sign and axis say little."]}, "run_times": {"this_property": ["r²SCAN single point with electric field gradients (14 atoms, 168 k-points): 48 s on 4 vCPUs (Intel Xeon)."]}}